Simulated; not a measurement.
{"material": "amorphous Si₀.₆Al₀.₄O₁.₅₄N₀.₁₇ on 4H-SiC", "family": "amorphous insulators on GaN and silicon carbide", "design": {"channel": "4H-SiC", "host": "Si", "guest": "Al", "share": 0.4, "nitrogen": 0.1}, "what": "one periodic stack of amorphous Si₀.₆Al₀.₄O₁.₅₄N₀.₁₇ and 4H-SiC(0001), with two interfaces", "formula": "Al16C120H24N8O72Si144", "method": "Quenched from the melt with the learned potential PET-MAD, and partly relaxed in r²SCAN with the channel's inner planes held. The barriers use this stack's line-up, HSE06 edges for the channel, and dielectric-dependent PBE0 edges for the vibrating glass. The channel is two mirrored halves, whose backs are capped with hydrogen and face each other across a gap.", "check_against_measurements": {"summary": "Barriers for holes were compared with 18 photoemission values from three groups, mostly of simple oxides on GaN. A change of insulator within one group's values was 0.63 eV off, against 1.03 eV for predicting no change, but among the metal oxides alone it was hardly better than predicting no change. Barriers for electrons failed the same check (1.6 eV off, no better than no change), and oxynitrides, the interface's own dipole and the other properties are unchecked.", "properties": {"barrier for holes": {"bar": "missed, with an error in a change of 0.63 eV, where 0.5 was allowed and predicting no change gives 1.03", "least_change_taken_as_resolved": "0.65 eV"}}, "failed": {"barrier for electrons": "an error in a change of 1.63 eV, against a bar of 0.50 and 1.60 for predicting no change"}}, "known_limit": "Against 12 measured cases on GaN and SiC, ten of this method's conduction edges were within about 0.8 eV, as often high as low. MgO's was about 3 eV too low, and that of an oxide of Al and Ti 1.5 eV too high. So a change in the barrier for electrons between insulators was no better than predicting none.", "caveats": ["By our own rule, a cell is partly crystallised if its cations' strongest Bragg peak is over half a perfect crystal's. Glassy ones have 0.15 to 0.4 of it, and some lie between.", "The hybrid's gaps of these glasses can miss those of real films by about 2 eV either way. Silica's is 9.9 eV against a measured 8.9 (Afanas'ev and Stesmans, 2000), and MgO's barriers on GaN are 2.3 eV for holes and 0.1 for electrons, against a measured 1.2 and 2.8 (Supardan and colleagues, 2019)."], "against_photoemission": "This very pair wasn't compared. In the check's SiO₂ on 4H-SiC, the insulator's conduction edge over the channel's valence edge is 0.13 eV above one group's measured value, and the barrier for holes is 0.88 eV above one group's measured value. Nitrogen moves the valence edge, and this design may miss by another amount.", "quench_ps": 13.8, "partly_crystallised": false, "strongest_bragg_peak_of_the_cations": 0.21, "barriers_ev": {"electrons": 2.147, "holes": 2.569}, "r2scan_gap_at_one_k_point_ev": 2.673, "largest_force_left_ev_angstrom": 0.074, "structure_from_learned_potential": {"lattice_angstrom": [[9.228, 5.328, 0.0], [-9.228, 5.328, 0.0], [0.0, 0.0, 45.834]], "sites_fractional": [["Si", 0.9988, 0.4985, 0.597], ["Si", 0.1619, 0.8305, 0.5991], ["Si", 0.008, 0.0091, 0.5986], ["Si", 0.1666, 0.3327, 0.5965], ["Si", 0.3343, 0.6667, 0.598], ["Si", 0.3364, 0.1761, 0.5981], ["Si", 0.4929, 0.5014, 0.5996], ["Si", 0.669, 0.8436, 0.5981], ["Si", 0.498, 0.0025, 0.5968], ["Si", 0.6614, 0.3343, 0.5967], ["Si", 0.8331, 0.6672, 0.5971], ["Si", 0.8347, 0.1736, 0.5981], ["C", 0.1663, 0.6669, 0.585], ["C", 0.3292, 0.0005, 0.5856], ["C", 0.1687, 0.1696, 0.5825], ["C", 0.3317, 0.5015, 0.5837], ["C", 0.4989, 0.8353, 0.5841], ["C", 0.4999, 0.3407, 0.5833], ["C", 0.6645, 0.6698, 0.5865], ["C", 0.838, 0.007, 0.5851], ["C", 0.6661, 0.1678, 0.5839], ["C", 0.8335, 0.5003, 0.5837], ["C", 0.9997, 0.8365, 0.5848], ["C", 0.0006, 0.3359, 0.5839], ["Si", 0.1666, 0.6667, 0.5431], ["Si", 0.3318, 0.9998, 0.5435], ["Si", 0.1671, 0.167, 0.5424], ["Si", 0.3333, 0.4998, 0.5428], ["Si", 0.4997, 0.8335, 0.5429], ["Si", 0.4995, 0.335, 0.5428], ["Si", 0.6658, 0.6668, 0.5437], ["Si", 0.8345, 0.0015, 0.5433], ["Si", 0.6666, 0.1666, 0.5428], ["Si", 0.8334, 0.4999, 0.5427], ["Si", 0.0005, 0.8345, 0.5432], ["Si", 1.0, 0.3337, 0.5426], ["C", 0.1667, 0.5, 0.5294], ["C", 0.3333, 0.8333, 0.5294], ["C", 0.1667, 1.0, 0.5294], ["C", 0.3333, 0.3333, 0.5294], ["C", 0.5, 0.6667, 0.5294], ["C", 0.5, 0.1667, 0.5294], ["C", 0.6667, 0.5, 0.5294], ["C", 0.8333, 0.8333, 0.5294], ["C", 0.6667, 1.0, 0.5294], ["C", 0.8333, 0.3333, 0.5294], ["C", 0.0, 0.6667, 0.5294], ["C", 0.0, 0.1667, 0.5294], ["Si", 0.1667, 0.5, 0.488], ["Si", 0.3333, 0.8333, 0.488], ["Si", 0.1667, 1.0, 0.488], ["Si", 0.3333, 0.3333, 0.488], ["Si", 0.5, 0.6667, 0.488], ["Si", 0.5, 0.1667, 0.488], ["Si", 0.6667, 0.5, 0.488], ["Si", 0.8333, 0.8333, 0.488], ["Si", 0.6667, 1.0, 0.488], ["Si", 0.8333, 0.3333, 0.488], ["Si", 0.0, 0.6667, 0.488], ["Si", 0.0, 0.1667, 0.488], ["C", 0.1667, 0.6667, 0.4743], ["C", 0.3333, 0.0, 0.4743], ["C", 0.1667, 0.1667, 0.4743], ["C", 0.3333, 0.5, 0.4743], ["C", 0.5, 0.8333, 0.4743], ["C", 0.5, 0.3333, 0.4743], ["C", 0.6667, 0.6667, 0.4743], ["C", 0.8333, 0.0, 0.4743], ["C", 0.6667, 0.1667, 0.4743], ["C", 0.8333, 0.5, 0.4743], ["C", 0.0, 0.8333, 0.4743], ["C", 0.0, 0.3333, 0.4743], ["Si", 0.1667, 0.6667, 0.4331], ["Si", 0.3333, 0.0, 0.4331], ["Si", 0.1667, 0.1667, 0.4331], ["Si", 0.3333, 0.5, 0.4331], ["Si", 0.5, 0.8333, 0.4331], ["Si", 0.5, 0.3333, 0.4331], ["Si", 0.6667, 0.6667, 0.4331], ["Si", 0.8333, 0.0, 0.4331], ["Si", 0.6667, 0.1667, 0.4331], ["Si", 0.8333, 0.5, 0.4331], ["Si", 0.0, 0.8333, 0.4331], ["Si", 0.0, 0.3333, 0.4331], ["C", 1.0, 0.5, 0.4195], ["C", 0.1667, 0.8333, 0.4195], ["C", 0.0, 0.0, 0.4195], ["C", 0.1667, 0.3333, 0.4195], ["C", 0.3333, 0.6667, 0.4195], ["C", 0.3333, 0.1667, 0.4195], ["C", 0.5, 0.5, 0.4195], ["C", 0.6667, 0.8333, 0.4195], ["C", 0.5, 1.0, 0.4195], ["C", 0.6667, 0.3333, 0.4195], ["C", 0.8333, 0.6667, 0.4195], ["C", 0.8333, 0.1667, 0.4195], ["Si", 1.0, 0.5, 0.3782], ["Si", 0.1667, 0.8333, 0.3782], ["Si", 0.0, 0.0, 0.3782], ["Si", 0.1667, 0.3333, 0.3782], ["Si", 0.3333, 0.6667, 0.3782], ["Si", 0.3333, 0.1667, 0.3782], ["Si", 0.5, 0.5, 0.3782], ["Si", 0.6667, 0.8333, 0.3782], ["Si", 0.5, 1.0, 0.3782], ["Si", 0.6667, 0.3333, 0.3782], ["Si", 0.8333, 0.6667, 0.3782], ["Si", 0.8333, 0.1667, 0.3782], ["C", 0.1667, 0.6667, 0.3644], ["C", 0.3333, 0.0, 0.3644], ["C", 0.1667, 0.1667, 0.3644], ["C", 0.3333, 0.5, 0.3644], ["C", 0.5, 0.8333, 0.3644], ["C", 0.5, 0.3333, 0.3644], ["C", 0.6667, 0.6667, 0.3644], ["C", 0.8333, 0.0, 0.3644], ["C", 0.6667, 0.1667, 0.3644], ["C", 0.8333, 0.5, 0.3644], ["C", 0.0, 0.8333, 0.3644], ["C", 0.0, 0.3333, 0.3644], ["H", 0.1667, 0.6667, 0.3411], ["H", 0.3333, 0.0, 0.3411], ["H", 0.1667, 0.1667, 0.3411], ["H", 0.3333, 0.5, 0.3411], ["H", 0.5, 0.8333, 0.3411], ["H", 0.5, 0.3333, 0.3411], ["H", 0.6667, 0.6667, 0.3411], ["H", 0.8333, 0.0, 0.3411], ["H", 0.6667, 0.1667, 0.3411], ["H", 0.8333, 0.5, 0.3411], ["H", 0.0, 0.8333, 0.3411], ["H", 0.0, 0.3333, 0.3411], ["Si", 0.0049, 0.5022, 0.0015], ["Si", 0.1659, 0.8309, 0.9983], ["Si", 0.0031, 0.0057, 0.001], ["Si", 0.1732, 0.3374, 0.0001], ["Si", 0.3341, 0.6687, 0.0017], ["Si", 0.3404, 0.1736, 0.0009], ["Si", 0.4995, 0.5002, 0.0004], ["Si", 0.6631, 0.8386, 0.9977], ["Si", 0.4989, 0.9995, 0.9985], ["Si", 0.6699, 0.3439, 0.9978], ["Si", 0.8347, 0.673, 0.0005], ["Si", 0.8367, 0.1735, 0.9993], ["C", 0.1687, 0.6697, 0.0151], ["C", 0.3331, 0.0008, 0.012], ["C", 0.1701, 0.1701, 0.0142], ["C", 0.3357, 0.5031, 0.0145], ["C", 0.5007, 0.8362, 0.0139], ["C", 0.5053, 0.3385, 0.0148], ["C", 0.6661, 0.6715, 0.0122], ["C", 0.8325, 0.0027, 0.0125], ["C", 0.6668, 0.1715, 0.0114], ["C", 0.8371, 0.5053, 0.0132], ["C", 0.0025, 0.8374, 0.0133], ["C", 0.004, 0.3347, 0.0138], ["Si", 0.167, 0.6675, 0.0555], ["Si", 0.3332, 0.9997, 0.0542], ["Si", 0.1673, 0.1673, 0.0552], ["Si", 0.3336, 0.5003, 0.0553], ["Si", 0.5004, 0.834, 0.0549], ["Si", 0.5014, 0.3342, 0.0552], ["Si", 0.6662, 0.6677, 0.0544], ["Si", 0.8326, 0.0002, 0.0544], ["Si", 0.6663, 0.1677, 0.0539], ["Si", 0.8336, 0.5007, 0.0547], ["Si", 0.0009, 0.8338, 0.0548], ["Si", 0.0008, 0.3333, 0.055], ["C", 0.1667, 0.5, 0.0685], ["C", 0.3333, 0.8333, 0.0685], ["C", 0.1667, 1.0, 0.0685], ["C", 0.3333, 0.3333, 0.0685], ["C", 0.5, 0.6667, 0.0685], ["C", 0.5, 0.1667, 0.0685], ["C", 0.6667, 0.5, 0.0685], ["C", 0.8333, 0.8333, 0.0685], ["C", 0.6667, 1.0, 0.0685], ["C", 0.8333, 0.3333, 0.0685], ["C", 0.0, 0.6667, 0.0685], ["C", 0.0, 0.1667, 0.0685], ["Si", 0.1667, 0.5, 0.1099], ["Si", 0.3333, 0.8333, 0.1099], ["Si", 0.1667, 1.0, 0.1099], ["Si", 0.3333, 0.3333, 0.1099], ["Si", 0.5, 0.6667, 0.1099], ["Si", 0.5, 0.1667, 0.1099], ["Si", 0.6667, 0.5, 0.1099], ["Si", 0.8333, 0.8333, 0.1099], ["Si", 0.6667, 1.0, 0.1099], ["Si", 0.8333, 0.3333, 0.1099], ["Si", 0.0, 0.6667, 0.1099], ["Si", 0.0, 0.1667, 0.1099], ["C", 0.1667, 0.6667, 0.1236], ["C", 0.3333, 0.0, 0.1236], ["C", 0.1667, 0.1667, 0.1236], ["C", 0.3333, 0.5, 0.1236], ["C", 0.5, 0.8333, 0.1236], ["C", 0.5, 0.3333, 0.1236], ["C", 0.6667, 0.6667, 0.1236], ["C", 0.8333, 0.0, 0.1236], ["C", 0.6667, 0.1667, 0.1236], ["C", 0.8333, 0.5, 0.1236], ["C", 0.0, 0.8333, 0.1236], ["C", 0.0, 0.3333, 0.1236], ["Si", 0.1667, 0.6667, 0.1648], ["Si", 0.3333, 0.0, 0.1648], ["Si", 0.1667, 0.1667, 0.1648], ["Si", 0.3333, 0.5, 0.1648], ["Si", 0.5, 0.8333, 0.1648], ["Si", 0.5, 0.3333, 0.1648], ["Si", 0.6667, 0.6667, 0.1648], ["Si", 0.8333, 0.0, 0.1648], ["Si", 0.6667, 0.1667, 0.1648], ["Si", 0.8333, 0.5, 0.1648], ["Si", 0.0, 0.8333, 0.1648], ["Si", 0.0, 0.3333, 0.1648], ["C", 1.0, 0.5, 0.1784], ["C", 0.1667, 0.8333, 0.1784], ["C", 0.0, 0.0, 0.1784], ["C", 0.1667, 0.3333, 0.1784], ["C", 0.3333, 0.6667, 0.1784], ["C", 0.3333, 0.1667, 0.1784], ["C", 0.5, 0.5, 0.1784], ["C", 0.6667, 0.8333, 0.1784], ["C", 0.5, 1.0, 0.1784], ["C", 0.6667, 0.3333, 0.1784], ["C", 0.8333, 0.6667, 0.1784], ["C", 0.8333, 0.1667, 0.1784], ["Si", 1.0, 0.5, 0.2197], ["Si", 0.1667, 0.8333, 0.2197], ["Si", 0.0, 0.0, 0.2197], ["Si", 0.1667, 0.3333, 0.2197], ["Si", 0.3333, 0.6667, 0.2197], ["Si", 0.3333, 0.1667, 0.2197], ["Si", 0.5, 0.5, 0.2197], ["Si", 0.6667, 0.8333, 0.2197], ["Si", 0.5, 1.0, 0.2197], ["Si", 0.6667, 0.3333, 0.2197], ["Si", 0.8333, 0.6667, 0.2197], ["Si", 0.8333, 0.1667, 0.2197], ["C", 0.1667, 0.6667, 0.2335], ["C", 0.3333, 0.0, 0.2335], ["C", 0.1667, 0.1667, 0.2335], ["C", 0.3333, 0.5, 0.2335], ["C", 0.5, 0.8333, 0.2335], ["C", 0.5, 0.3333, 0.2335], ["C", 0.6667, 0.6667, 0.2335], ["C", 0.8333, 0.0, 0.2335], ["C", 0.6667, 0.1667, 0.2335], ["C", 0.8333, 0.5, 0.2335], ["C", 0.0, 0.8333, 0.2335], ["C", 0.0, 0.3333, 0.2335], ["H", 0.1667, 0.6667, 0.2568], ["H", 0.3333, 0.0, 0.2568], ["H", 0.1667, 0.1667, 0.2568], ["H", 0.3333, 0.5, 0.2568], ["H", 0.5, 0.8333, 0.2568], ["H", 0.5, 0.3333, 0.2568], ["H", 0.6667, 0.6667, 0.2568], ["H", 0.8333, 0.0, 0.2568], ["H", 0.6667, 0.1667, 0.2568], ["H", 0.8333, 0.5, 0.2568], ["H", 0.0, 0.8333, 0.2568], ["H", 0.0, 0.3333, 0.2568], ["O", 0.0964, 0.0742, 0.8645], ["Si", 0.786, 0.4784, 0.6915], ["Si", 0.9284, 0.9921, 0.7936], ["Si", 0.0339, 0.0545, 0.9316], ["Si", 0.847, 0.9241, 0.7159], ["O", 0.4949, 0.0023, 0.6325], ["O", 0.812, 0.8497, 0.777], ["O", 0.8588, 0.1711, 0.8601], ["O", 0.8291, 0.0068, 0.8185], ["O", 0.6763, 0.1813, 0.7276], ["O", 0.1596, 0.3184, 0.632], ["Si", 0.9156, 0.3215, 0.6598], ["O", 0.0165, 0.7916, 0.8622], ["O", 0.5968, 0.9173, 0.857], ["Si", 0.2797, 0.6981, 0.8176], ["Al", 0.0204, 0.1959, 0.8782], ["Al", 0.4682, 0.2505, 0.7905], ["O", 0.8453, 0.2024, 0.6337], ["O", 0.003, 0.0571, 0.7214], ["Si", 0.9778, 0.8996, 0.8779], ["O", 0.6495, 0.5634, 0.7657], ["O", 0.4844, 0.4808, 0.9647], ["O", 0.5396, 0.7068, 0.6749], ["N", 0.9591, 0.1408, 0.9151], ["N", 0.6031, 0.983, 0.6837], ["Al", 0.1885, 0.2952, 0.7764], ["O", 0.7975, 0.3458, 0.6758], ["O", 0.3191, 0.666, 0.9657], ["O", 0.2057, 0.1683, 0.9263], ["O", 0.2614, 0.6613, 0.7404], ["O", 0.3407, 0.6569, 0.6335], ["Si", 0.6188, 0.0121, 0.722], ["O", 0.8152, 0.7641, 0.7256], ["Si", 0.802, 0.7119, 0.7594], ["N", 0.86, 0.3283, 0.9094], ["N", 0.3881, 0.1628, 0.8236], ["O", 0.459, 0.8046, 0.9145], ["O", 0.9727, 0.5112, 0.8705], ["O", 0.8507, 0.6575, 0.6323], ["O", 0.2133, 0.2839, 0.8173], ["Al", 0.5205, 0.5258, 0.8904], ["O", 0.6803, 0.3769, 0.9627], ["Si", 0.1841, 0.1875, 0.6478], ["Al", 0.4488, 0.7775, 0.8766], ["Al", 0.2865, 0.2408, 0.8927], ["O", 0.6403, 0.4665, 0.6793], ["O", 0.4698, 0.9266, 0.7391], ["O", 0.8508, 0.1914, 0.9641], ["O", 0.0038, 0.0041, 0.9653], ["Si", 0.3987, 0.584, 0.6581], ["O", 0.7281, 0.9581, 0.7312], ["O", 0.6422, 0.3257, 0.6311], ["Si", 0.1713, 0.6501, 0.9518], ["Si", 0.7637, 0.9874, 0.8508], ["O", 0.486, 0.165, 0.6786], ["O", 0.4565, 0.5535, 0.7309], ["O", 0.5208, 0.3301, 0.7307], ["Al", 0.2906, 0.5356, 0.7224], ["O", 0.4905, 0.9773, 0.963], ["O", 0.9991, 0.2877, 0.6837], ["O", 0.288, 0.5508, 0.8194], ["O", 0.9311, 0.6932, 0.7705], ["Al", 0.9901, 0.7722, 0.9405], ["Si", 0.5044, 0.4569, 0.7474], ["Al", 0.0896, 0.6858, 0.8523], ["Si", 0.6589, 0.3113, 0.741], ["O", 0.0178, 0.1426, 0.7771], ["O", 0.1324, 0.789, 0.6351], ["O", 0.206, 0.2131, 0.6817], ["O", 0.674, 0.8777, 0.6326], ["O", 0.0299, 0.506, 0.9662], ["O", 0.0636, 0.9622, 0.8062], ["O", 0.6736, 0.5779, 0.909], ["Si", 0.4844, 0.2472, 0.8544], ["O", 0.2819, 0.5116, 0.6837], ["O", 0.4694, 0.4014, 0.8577], ["O", 0.2342, 0.8841, 0.7647], ["O", 0.1762, 0.3547, 0.7384], ["O", 0.3589, 0.2034, 0.966], ["O", 0.8297, 0.9013, 0.869], ["Si", 0.9763, 0.5061, 0.9075], ["O", 0.199, 0.3355, 0.8741], ["O", 0.9092, 0.5962, 0.9231], ["N", 0.1483, 0.7945, 0.9609], ["N", 0.34, 0.2042, 0.6344], ["Al", 0.0884, 0.8006, 0.7887], ["O", 0.8139, 0.9118, 0.6809], ["Si", 0.3336, 0.8116, 0.7585], ["O", 0.6294, 0.285, 0.7758], ["Al", 0.1957, 0.1142, 0.8281], ["O", 0.3844, 0.1592, 0.8817], ["O", 0.8307, 0.6838, 0.9642], ["O", 0.9432, 0.6225, 0.6818], ["Al", 0.7245, 0.5265, 0.9402], ["O", 0.4415, 0.6088, 0.8706], ["Al", 0.5148, 0.3193, 0.657], ["Si", 0.3377, 0.3298, 0.9493], ["O", 0.1471, 0.6005, 0.9171], ["O", 0.652, 0.2881, 0.8557], ["O", 0.9906, 0.497, 0.6356], ["Al", 0.8095, 0.3098, 0.8705], ["O", 0.3952, 0.3944, 0.9156], ["O", 0.2928, 0.7475, 0.8549], ["O", 0.7937, 0.4573, 0.7266], ["O", 0.201, 0.34, 0.9646], ["Al", 0.3182, 0.4458, 0.8446], ["Si", 0.561, 0.9111, 0.9399], ["Si", 0.6597, 0.8696, 0.6677], ["O", 0.4689, 0.5026, 0.6362], ["Al", 0.0939, 0.2303, 0.7072], ["O", 0.0415, 0.0377, 0.6338], ["Si", 0.5323, 0.0627, 0.6646], ["Si", 0.8374, 0.1826, 0.9289], ["N", 0.1176, 0.6881, 0.8139], ["Si", 0.9844, 0.6522, 0.6481], ["O", 0.6447, 0.8495, 0.9618], ["O", 0.3835, 0.3425, 0.7731], ["O", 0.3901, 0.7933, 0.7914], ["O", 0.6774, 0.0506, 0.9212], ["N", 0.9976, 0.9004, 0.914]]}, "structure_after_r2scan": {"lattice_angstrom": [[9.228, 5.328, 0.0], [-9.228, 5.328, 0.0], [0.0, 0.0, 45.834]], "sites_fractional": [["Si", 0.9979, 0.4957, 0.597], ["Si", 0.1606, 0.8271, 0.5994], ["Si", 0.0068, 0.0054, 0.5985], ["Si", 0.1656, 0.3297, 0.5968], ["Si", 0.3332, 0.6636, 0.5982], ["Si", 0.3361, 0.1731, 0.5984], ["Si", 0.4925, 0.4991, 0.5995], ["Si", 0.6681, 0.8397, 0.5981], ["Si", 0.4977, 0.9992, 0.5969], ["Si", 0.6609, 0.3314, 0.5969], ["Si", 0.8322, 0.6643, 0.5973], ["Si", 0.8334, 0.1702, 0.598], ["C", 0.1659, 0.6645, 0.5851], ["C", 0.3289, 0.9977, 0.5858], ["C", 0.1682, 0.167, 0.5827], ["C", 0.3305, 0.4987, 0.5839], ["C", 0.4983, 0.8325, 0.5843], ["C", 0.4996, 0.3381, 0.5835], ["C", 0.6643, 0.6673, 0.5864], ["C", 0.8368, 0.0038, 0.5852], ["C", 0.6652, 0.1653, 0.584], ["C", 0.8325, 0.4976, 0.5838], ["C", 0.9987, 0.8336, 0.5849], ["C", 0.9999, 0.3332, 0.5841], ["Si", 0.1666, 0.6663, 0.5432], ["Si", 0.3315, 0.9992, 0.5436], ["Si", 0.1672, 0.1667, 0.5426], ["Si", 0.333, 0.4993, 0.5429], ["Si", 0.4995, 0.8329, 0.543], ["Si", 0.4994, 0.3346, 0.5429], ["Si", 0.6658, 0.6663, 0.5437], ["Si", 0.8344, 0.001, 0.5434], ["Si", 0.6665, 0.1661, 0.5429], ["Si", 0.8331, 0.4993, 0.5428], ["Si", 0.0003, 0.834, 0.5433], ["Si", 1.0, 0.3334, 0.5427], ["C", 0.1667, 0.5, 0.5294], ["C", 0.3333, 0.8333, 0.5294], ["C", 0.1667, 1.0, 0.5294], ["C", 0.3333, 0.3333, 0.5294], ["C", 0.5, 0.6667, 0.5294], ["C", 0.5, 0.1667, 0.5294], ["C", 0.6667, 0.5, 0.5294], ["C", 0.8333, 0.8333, 0.5294], ["C", 0.6667, 1.0, 0.5294], ["C", 0.8333, 0.3333, 0.5294], ["C", 0.0, 0.6667, 0.5294], ["C", 0.0, 0.1667, 0.5294], ["Si", 0.1667, 0.5, 0.488], ["Si", 0.3333, 0.8333, 0.488], ["Si", 0.1667, 1.0, 0.488], ["Si", 0.3333, 0.3333, 0.488], ["Si", 0.5, 0.6667, 0.488], ["Si", 0.5, 0.1667, 0.488], ["Si", 0.6667, 0.5, 0.488], ["Si", 0.8333, 0.8333, 0.488], ["Si", 0.6667, 1.0, 0.488], ["Si", 0.8333, 0.3333, 0.488], ["Si", 0.0, 0.6667, 0.488], ["Si", 0.0, 0.1667, 0.488], ["C", 0.1667, 0.6667, 0.4743], ["C", 0.3333, 0.0, 0.4743], ["C", 0.1667, 0.1667, 0.4743], ["C", 0.3333, 0.5, 0.4743], ["C", 0.5, 0.8333, 0.4743], ["C", 0.5, 0.3333, 0.4743], ["C", 0.6667, 0.6667, 0.4743], ["C", 0.8333, 0.0, 0.4743], ["C", 0.6667, 0.1667, 0.4743], ["C", 0.8333, 0.5, 0.4743], ["C", 0.0, 0.8333, 0.4743], ["C", 0.0, 0.3333, 0.4743], ["Si", 0.1667, 0.6667, 0.4331], ["Si", 0.3333, 0.0, 0.4331], ["Si", 0.1667, 0.1667, 0.4331], ["Si", 0.3333, 0.5, 0.4331], ["Si", 0.5, 0.8333, 0.4331], ["Si", 0.5, 0.3333, 0.4331], ["Si", 0.6667, 0.6667, 0.4331], ["Si", 0.8333, 0.0, 0.4331], ["Si", 0.6667, 0.1667, 0.4331], ["Si", 0.8333, 0.5, 0.4331], ["Si", 0.0, 0.8333, 0.4331], ["Si", 0.0, 0.3333, 0.4331], ["C", 1.0, 0.5, 0.4195], ["C", 0.1667, 0.8333, 0.4195], ["C", 0.0, 0.0, 0.4195], ["C", 0.1667, 0.3333, 0.4195], ["C", 0.3333, 0.6667, 0.4195], ["C", 0.3333, 0.1667, 0.4195], ["C", 0.5, 0.5, 0.4195], ["C", 0.6667, 0.8333, 0.4195], ["C", 0.5, 1.0, 0.4195], ["C", 0.6667, 0.3333, 0.4195], ["C", 0.8333, 0.6667, 0.4195], ["C", 0.8333, 0.1667, 0.4195], ["Si", 1.0, 0.5, 0.3782], ["Si", 0.1667, 0.8333, 0.3782], ["Si", 0.0, 0.0, 0.3782], ["Si", 0.1667, 0.3333, 0.3782], ["Si", 0.3333, 0.6667, 0.3782], ["Si", 0.3333, 0.1667, 0.3782], ["Si", 0.5, 0.5, 0.3782], ["Si", 0.6667, 0.8333, 0.3782], ["Si", 0.5, 1.0, 0.3782], ["Si", 0.6667, 0.3333, 0.3782], ["Si", 0.8333, 0.6667, 0.3782], ["Si", 0.8333, 0.1667, 0.3782], ["C", 0.1667, 0.6667, 0.3644], ["C", 0.3333, 0.0, 0.3644], ["C", 0.1667, 0.1667, 0.3644], ["C", 0.3333, 0.5, 0.3644], ["C", 0.5, 0.8333, 0.3644], ["C", 0.5, 0.3333, 0.3644], ["C", 0.6667, 0.6667, 0.3644], ["C", 0.8333, 0.0, 0.3644], ["C", 0.6667, 0.1667, 0.3644], ["C", 0.8333, 0.5, 0.3644], ["C", 0.0, 0.8333, 0.3644], ["C", 0.0, 0.3333, 0.3644], ["H", 0.1667, 0.6667, 0.3411], ["H", 0.3333, 0.0, 0.3411], ["H", 0.1667, 0.1667, 0.3411], ["H", 0.3333, 0.5, 0.3411], ["H", 0.5, 0.8333, 0.3411], ["H", 0.5, 0.3333, 0.3411], ["H", 0.6667, 0.6667, 0.3411], ["H", 0.8333, 0.0, 0.3411], ["H", 0.6667, 0.1667, 0.3411], ["H", 0.8333, 0.5, 0.3411], ["H", 0.0, 0.8333, 0.3411], ["H", 0.0, 0.3333, 0.3411], ["Si", 0.0031, 0.4979, 0.0017], ["Si", 0.1641, 0.8264, 0.9984], ["Si", 0.0014, 0.0011, 0.001], ["Si", 0.1712, 0.3332, 0.0002], ["Si", 0.3325, 0.6647, 0.0019], ["Si", 0.3384, 0.1695, 0.0011], ["Si", 0.4975, 0.4962, 0.0005], ["Si", 0.6615, 0.8342, 0.998], ["Si", 0.4975, 0.9953, 0.9985], ["Si", 0.6682, 0.339, 0.9981], ["Si", 0.8327, 0.6683, 0.0005], ["Si", 0.8352, 0.1691, 0.9995], ["C", 0.1673, 0.666, 0.0152], ["C", 0.332, 0.9973, 0.0119], ["C", 0.1681, 0.166, 0.0142], ["C", 0.3341, 0.4997, 0.0145], ["C", 0.4991, 0.8325, 0.014], ["C", 0.5037, 0.3348, 0.0149], ["C", 0.6646, 0.6676, 0.0122], ["C", 0.8316, 0.9993, 0.0124], ["C", 0.6654, 0.1674, 0.0114], ["C", 0.8358, 0.5018, 0.0133], ["C", 0.0006, 0.8334, 0.0132], ["C", 0.0021, 0.3309, 0.0139], ["Si", 0.1668, 0.667, 0.0555], ["Si", 0.3329, 0.999, 0.0542], ["Si", 0.1668, 0.1666, 0.0551], ["Si", 0.3333, 0.4997, 0.0552], ["Si", 0.5001, 0.8333, 0.0549], ["Si", 0.5012, 0.3337, 0.0552], ["Si", 0.6658, 0.667, 0.0544], ["Si", 0.8324, 0.9995, 0.0543], ["Si", 0.6659, 0.1669, 0.0539], ["Si", 0.8335, 0.5001, 0.0547], ["Si", 0.0006, 0.8331, 0.0547], ["Si", 0.0007, 0.3326, 0.055], ["C", 0.1667, 0.5, 0.0685], ["C", 0.3333, 0.8333, 0.0685], ["C", 0.1667, 1.0, 0.0685], ["C", 0.3333, 0.3333, 0.0685], ["C", 0.5, 0.6667, 0.0685], ["C", 0.5, 0.1667, 0.0685], ["C", 0.6667, 0.5, 0.0685], ["C", 0.8333, 0.8333, 0.0685], ["C", 0.6667, 1.0, 0.0685], ["C", 0.8333, 0.3333, 0.0685], ["C", 0.0, 0.6667, 0.0685], ["C", 0.0, 0.1667, 0.0685], ["Si", 0.1667, 0.5, 0.1099], ["Si", 0.3333, 0.8333, 0.1099], ["Si", 0.1667, 1.0, 0.1099], ["Si", 0.3333, 0.3333, 0.1099], ["Si", 0.5, 0.6667, 0.1099], ["Si", 0.5, 0.1667, 0.1099], ["Si", 0.6667, 0.5, 0.1099], ["Si", 0.8333, 0.8333, 0.1099], ["Si", 0.6667, 1.0, 0.1099], ["Si", 0.8333, 0.3333, 0.1099], ["Si", 0.0, 0.6667, 0.1099], ["Si", 0.0, 0.1667, 0.1099], ["C", 0.1667, 0.6667, 0.1236], ["C", 0.3333, 0.0, 0.1236], ["C", 0.1667, 0.1667, 0.1236], ["C", 0.3333, 0.5, 0.1236], ["C", 0.5, 0.8333, 0.1236], ["C", 0.5, 0.3333, 0.1236], ["C", 0.6667, 0.6667, 0.1236], ["C", 0.8333, 0.0, 0.1236], ["C", 0.6667, 0.1667, 0.1236], ["C", 0.8333, 0.5, 0.1236], ["C", 0.0, 0.8333, 0.1236], ["C", 0.0, 0.3333, 0.1236], ["Si", 0.1667, 0.6667, 0.1648], ["Si", 0.3333, 0.0, 0.1648], ["Si", 0.1667, 0.1667, 0.1648], ["Si", 0.3333, 0.5, 0.1648], ["Si", 0.5, 0.8333, 0.1648], ["Si", 0.5, 0.3333, 0.1648], ["Si", 0.6667, 0.6667, 0.1648], ["Si", 0.8333, 0.0, 0.1648], ["Si", 0.6667, 0.1667, 0.1648], ["Si", 0.8333, 0.5, 0.1648], ["Si", 0.0, 0.8333, 0.1648], ["Si", 0.0, 0.3333, 0.1648], ["C", 1.0, 0.5, 0.1784], ["C", 0.1667, 0.8333, 0.1784], ["C", 0.0, 0.0, 0.1784], ["C", 0.1667, 0.3333, 0.1784], ["C", 0.3333, 0.6667, 0.1784], ["C", 0.3333, 0.1667, 0.1784], ["C", 0.5, 0.5, 0.1784], ["C", 0.6667, 0.8333, 0.1784], ["C", 0.5, 1.0, 0.1784], ["C", 0.6667, 0.3333, 0.1784], ["C", 0.8333, 0.6667, 0.1784], ["C", 0.8333, 0.1667, 0.1784], ["Si", 1.0, 0.5, 0.2197], ["Si", 0.1667, 0.8333, 0.2197], ["Si", 0.0, 0.0, 0.2197], ["Si", 0.1667, 0.3333, 0.2197], ["Si", 0.3333, 0.6667, 0.2197], ["Si", 0.3333, 0.1667, 0.2197], ["Si", 0.5, 0.5, 0.2197], ["Si", 0.6667, 0.8333, 0.2197], ["Si", 0.5, 1.0, 0.2197], ["Si", 0.6667, 0.3333, 0.2197], ["Si", 0.8333, 0.6667, 0.2197], ["Si", 0.8333, 0.1667, 0.2197], ["C", 0.1667, 0.6667, 0.2335], ["C", 0.3333, 0.0, 0.2335], ["C", 0.1667, 0.1667, 0.2335], ["C", 0.3333, 0.5, 0.2335], ["C", 0.5, 0.8333, 0.2335], ["C", 0.5, 0.3333, 0.2335], ["C", 0.6667, 0.6667, 0.2335], ["C", 0.8333, 0.0, 0.2335], ["C", 0.6667, 0.1667, 0.2335], ["C", 0.8333, 0.5, 0.2335], ["C", 0.0, 0.8333, 0.2335], ["C", 0.0, 0.3333, 0.2335], ["H", 0.1667, 0.6667, 0.2568], ["H", 0.3333, 0.0, 0.2568], ["H", 0.1667, 0.1667, 0.2568], ["H", 0.3333, 0.5, 0.2568], ["H", 0.5, 0.8333, 0.2568], ["H", 0.5, 0.3333, 0.2568], ["H", 0.6667, 0.6667, 0.2568], ["H", 0.8333, 0.0, 0.2568], ["H", 0.6667, 0.1667, 0.2568], ["H", 0.8333, 0.5, 0.2568], ["H", 0.0, 0.8333, 0.2568], ["H", 0.0, 0.3333, 0.2568], ["O", 0.0879, 0.0563, 0.8638], ["Si", 0.7843, 0.4696, 0.6919], ["Si", 0.9253, 0.9726, 0.7939], ["Si", 0.0331, 0.0444, 0.9315], ["Si", 0.8428, 0.906, 0.7159], ["O", 0.4942, 0.995, 0.6327], ["O", 0.8059, 0.8298, 0.7777], ["O", 0.8542, 0.1544, 0.8605], ["O", 0.83, 0.9905, 0.8192], ["O", 0.6784, 0.1667, 0.7282], ["O", 0.1574, 0.3124, 0.6325], ["Si", 0.9147, 0.3124, 0.66], ["O", 0.0131, 0.7755, 0.8625], ["O", 0.5925, 0.9012, 0.8566], ["Si", 0.2753, 0.6794, 0.8175], ["Al", 0.0179, 0.1811, 0.8783], ["Al", 0.4634, 0.2282, 0.7904], ["O", 0.8426, 0.1956, 0.6338], ["O", 0.9987, 0.0393, 0.7215], ["Si", 0.9736, 0.8842, 0.8779], ["O", 0.6433, 0.5453, 0.7658], ["O", 0.4807, 0.4744, 0.9648], ["O", 0.5331, 0.6972, 0.6756], ["N", 0.956, 0.1292, 0.9153], ["N", 0.6032, 0.973, 0.684], ["Al", 0.1846, 0.2768, 0.7765], ["O", 0.7984, 0.3387, 0.6762], ["O", 0.3166, 0.66, 0.9658], ["O", 0.2039, 0.1598, 0.9261], ["O", 0.2603, 0.6442, 0.741], ["O", 0.3373, 0.6523, 0.6339], ["Si", 0.6172, 0.997, 0.7223], ["O", 0.812, 0.7468, 0.726], ["Si", 0.7968, 0.6933, 0.7597], ["N", 0.8572, 0.3171, 0.9098], ["N", 0.3836, 0.1431, 0.824], ["O", 0.4572, 0.7946, 0.9144], ["O", 0.9693, 0.4962, 0.8704], ["O", 0.8485, 0.6525, 0.6326], ["O", 0.2097, 0.2661, 0.8171], ["Al", 0.5192, 0.514, 0.8903], ["O", 0.6786, 0.3693, 0.963], ["Si", 0.1823, 0.1809, 0.6477], ["Al", 0.4452, 0.7626, 0.8766], ["Al", 0.2896, 0.2322, 0.8929], ["O", 0.6365, 0.4548, 0.6801], ["O", 0.4682, 0.9123, 0.7395], ["O", 0.8489, 0.1835, 0.9642], ["O", 0.0034, 0.9952, 0.9652], ["Si", 0.3942, 0.5763, 0.6579], ["O", 0.7238, 0.9392, 0.7315], ["O", 0.6417, 0.3202, 0.6314], ["Si", 0.1688, 0.6428, 0.9518], ["Si", 0.76, 0.9705, 0.851], ["O", 0.4859, 0.1546, 0.6789], ["O", 0.4499, 0.5311, 0.7307], ["O", 0.5179, 0.3105, 0.7308], ["Al", 0.2863, 0.518, 0.7223], ["O", 0.4881, 0.9698, 0.963], ["O", 0.994, 0.2739, 0.6842], ["O", 0.2843, 0.5326, 0.8192], ["O", 0.9251, 0.6738, 0.771], ["Al", 0.9875, 0.7626, 0.9405], ["Si", 0.4995, 0.4363, 0.7473], ["Al", 0.0856, 0.6698, 0.8521], ["Si", 0.6579, 0.2957, 0.7411], ["O", 0.0153, 0.1226, 0.7771], ["O", 0.1296, 0.7844, 0.6354], ["O", 0.2005, 0.2003, 0.6819], ["O", 0.6721, 0.8679, 0.6329], ["O", 0.0292, 0.4991, 0.9664], ["O", 0.0599, 0.9417, 0.8062], ["O", 0.6721, 0.565, 0.9087], ["Si", 0.4791, 0.2275, 0.8547], ["O", 0.2778, 0.5004, 0.6835], ["O", 0.4622, 0.3817, 0.8586], ["O", 0.2306, 0.8653, 0.7649], ["O", 0.1705, 0.3368, 0.7386], ["O", 0.3554, 0.1971, 0.9662], ["O", 0.8221, 0.8813, 0.8695], ["Si", 0.9741, 0.4947, 0.9075], ["O", 0.1964, 0.3195, 0.874], ["O", 0.9082, 0.5861, 0.923], ["N", 0.1444, 0.7857, 0.9611], ["N", 0.3398, 0.2009, 0.6348], ["Al", 0.0842, 0.7814, 0.7886], ["O", 0.8095, 0.894, 0.6811], ["Si", 0.332, 0.795, 0.7588], ["O", 0.627, 0.2681, 0.776], ["Al", 0.1904, 0.0957, 0.8281], ["O", 0.3798, 0.1419, 0.8823], ["O", 0.8281, 0.6749, 0.9641], ["O", 0.9399, 0.6152, 0.682], ["Al", 0.724, 0.5168, 0.9401], ["O", 0.4389, 0.5944, 0.8703], ["Al", 0.5136, 0.3084, 0.6572], ["Si", 0.3352, 0.3234, 0.9495], ["O", 0.1449, 0.5905, 0.9173], ["O", 0.6479, 0.2716, 0.8562], ["O", 0.9897, 0.4927, 0.6359], ["Al", 0.806, 0.2943, 0.8709], ["O", 0.3943, 0.3858, 0.9158], ["O", 0.2888, 0.7305, 0.8547], ["O", 0.7908, 0.4438, 0.7269], ["O", 0.1982, 0.3331, 0.9646], ["Al", 0.3143, 0.4284, 0.8444], ["Si", 0.5575, 0.9019, 0.94], ["Si", 0.6569, 0.8573, 0.6677], ["O", 0.468, 0.5001, 0.6361], ["Al", 0.0871, 0.2131, 0.7075], ["O", 0.0408, 0.0316, 0.6338], ["Si", 0.532, 0.0525, 0.6649], ["Si", 0.835, 0.1714, 0.9292], ["N", 0.1133, 0.6688, 0.8138], ["Si", 0.982, 0.647, 0.6483], ["O", 0.6415, 0.8416, 0.962], ["O", 0.3785, 0.3205, 0.7729], ["O", 0.3879, 0.7773, 0.7917], ["O", 0.6746, 0.041, 0.9214], ["N", 0.9964, 0.8903, 0.9139]]}, "definitions": "The barrier for holes is the channel's valence edge less the insulator's, and that for electrons is the insulator's conduction edge less the channel's. By our own rule, the glass's valence edge passes over one filled level for every 20 anions, which in oxides usually puts it 0.2 to 0.7 eV under the highest, and with nitrogen can put it further. Its conduction edge passes over up to as many empty levels that are spread over fewer than ten atoms.", "run_times": ["r²SCAN and HSE06 on the channel's crystal (8 atoms): 8 s on 16 vCPUs (Intel Xeon).", "melt, quench and vibrations of the glass with PET-MAD, 6 runs (122 atoms): 3,260 to 3,949 s each on 4 vCPUs (AMD EPYC).", "r²SCAN relaxation of the glass in the DFT code, 6 runs (122 atoms): 110 to 464 s each on 16 vCPUs (AMD EPYC, Intel Xeon).", "levels of the glass in the DFT code, once with HSE06 and twice with dielectric-dependent PBE0, 6 runs (122 atoms): 209 to 330 s each on 16 vCPUs (AMD EPYC, Intel Xeon).", "melt and quench of the insulator on the channel with PET-MAD, 10 runs (288 atoms): 616 to 1,134 s each on 16 vCPUs (Intel Xeon).", "r²SCAN relaxation of the stack in the DFT code, 10 runs (384 atoms): 142 to 555 s each on 16 vCPUs (AMD EPYC, Intel Xeon)."]}